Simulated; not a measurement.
{"formula": "Y7Sc", "space_group": "Fm-3m", "property": "plasma frequency and Fermi velocity", "method": {"name": "r²SCAN", "program": "The DFT code and BoltzTraP2 26.3.1", "known_error": "In our tests on 28 metals, its plasma frequencies missed the measured ones by 13% in the median and were mostly too high, most of all in the magnets Fe and FeSn, at 1.7 and 2.6 times the measured."}, "notes": ["BoltzTraP2 interpolated the bands from 826 irreducible k-points. The sums over the Fermi surface are at 300 K, without spin–orbit coupling, averaged over magnetic domains. The plasma frequency is Drude's, unscreened. All electrons are taken to have one mean free path λ, which isn't calculated. Correlations that make electrons heavier are left out.", "These are the figures of the magnetic order that is given, and can change much with that order."], "caution": "The crystal's structure or ground state is in some doubt; see the notes after the results.", "structure": {"cell": {"a": 10.166}, "sites": [["Y", "4a", 0, 0, 0], ["Y", "24d", 0, 0.25, 0.25], ["Sc", "4b", 0.5, 0.5, 0.5]], "relaxed_in": "r²SCAN", "starting_structure": "a calculated one from the Alexandria database"}, "values": {"plasma_frequency_eV": 2.31, "rms_fermi_velocity_1e5_m_per_s": 2.27, "resistivity_times_mean_free_path_1e-16_ohm_m2": 21.9}, "ground_state": {"method": "r²SCAN", "program": "dft", "energy_above_hull_meV_per_atom": 76, "magnetic_order": "antiferromagnetic"}, "notes_on_the_results": {"notes": ["On their own k-mesh, these sums have 1.31 states per eV and atom at the Fermi level.", "The remaining notes are on the crystal's structure and ground state.", "Only some starts reach its moments, and DFT often gives such a metal moments that the real one lacks, so this one's may not be real.", "In its magnetic order, a distortion strains the crystal by up to 0.2%, which is averaged out in the structure that is given."]}, "run_times": {"this_property": ["r²SCAN single point with band energies, 10 runs (16 atoms, 196 k-points, spin-polarised): from 32 s (bands at 58 k-points) to 2.0 min (bands at 320 k-points) on 16 vCPUs (AMD EPYC), summing to 14 min.", "BoltzTraP2, band interpolation and Boltzmann transport, 5 runs (16 atoms, 26 bands): from 5 s (132 irreducible k-points) to 17 s (826 irreducible k-points) on 4 vCPUs, summing to 42 s.", "Together these used 3.8 vCPU-hours."]}}